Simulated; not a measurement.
{"formula": "PbSe", "space_group": "Fm-3m", "property": "point defect", "of": {"defect": "N on Se's site"}, "method": {"name": "HSE06 supercell at one k-point, with the atoms relaxed from where r²SCAN+rVV10 left them after a search in PBEsol, and corrected for its size, with r²SCAN+rVV10's changes of energy in a larger supercell of 128 atoms", "program": "VASP 6.6.1, with our DFT code for the band gap and the permittivities, and pydefect 0.10.1 for the correction", "known_error": "Only two deep acceptors' levels were checked, which were 0.06 and 0.13 eV deeper than measured; those tests had no larger supercell and no relaxation in the hybrid."}, "notes": ["Charges from +3 to −1 were calculated, in a supercell of 54 atoms whose images lie 13.0 Å apart. There, at one mean-value k-point, away from Γ, VASP relaxed 19 defect structures with PBEsol, and then, with r²SCAN+rVV10, the best at each charge that the defect held. A relaxation stops, often at its first step in the second functional, once it is predicted to gain under 4 meV more in the first or 8 meV in the second, and that gain is counted. One that runs out of steps may have up to 50 meV left. The size correction (after Kumagai and Oba) uses a static permittivity of over 200.", "Only the nearest neighbours are listed, so longer bonds may be left out.", "A shallow level's depth isn't the hybrid's own, since the model takes its mass and permittivity from the study in r²SCAN.", "The remaining notes are on the crystal's structure and ground state.", "Without spin–orbit coupling, the gap in r²SCAN+rVV10 of a compound of Pb, Bi or Po can be far wider than the real one, as it is in PbTe and Bi₂Te₃.", "With spin–orbit coupling a gap in r²SCAN+rVV10 is usually too narrow, so it needn't be nearer the real one than the gap without."], "structure": {"cell": {"a": 6.14}, "sites": [["Pb", "4a", 0, 0, 0], ["Se", "4b", 0.5, 0.5, 0.5]], "relaxed_in": "r²SCAN+rVV10", "starting_structure": "a measured one from the Crystallography Open Database"}, "values": {"host_band_gap_eV": 0.72, "stable_charges": [0, -1], "transition_levels": [{"charges": "0/-1", "above_valence_band_eV": 0.0, "below_conduction_band_eV": 0.72, "kind": "shallow acceptor"}]}, "ground_state": {"method": "r²SCAN+rVV10", "program": "our DFT code", "energy_above_hull_meV_per_atom": 0, "magnetic_order": "none"}, "notes_on_the_results": {"notes": ["VASP then relaxed the perfect cell and six of the defect's structures in HSE06, on the same lattice but without dispersion forces. The perfect cell's atoms hardly moved. The valence-band top is the perfect cell's highest level, moved by r²SCAN's step from its k-point to the true top, and the gap of 0.7 eV is HSE06's by our DFT code. Spin–orbit coupling is left out, and may narrow that gap by up to about 1 eV.", "With r²SCAN+rVV10, VASP also relaxed the states that are stable or nearly so in a larger supercell, of 128 atoms whose images lie 17.4 Å apart, and corrected them likewise. That changed their energies by +0.12 eV at −1. HSE06 wasn't run in that cell, and its energies at those charges are given the same changes.", "As the Fermi level rises through the gap, the defect's charge goes from 0 to −1. (0/−1) is shallow: no deeper state of its hole was found, and a hydrogen-like model with a calculated band mass of 0.15 free-electron masses binds it by under 0.01 eV. No positive state was found to be stable in the gap (though the crossing (+1/−1) lies only 0.17 eV inside the valence band).", "Counting from the valence-band top, the study from r²SCAN+rVV10's energies, in the same gap, has (0/−1) shallow, under 0.01 eV from the valence-band top by a hydrogen-like model.", "At a charge of −1, it has 4 Pb at 2.33 to 2.62 Å, where Se had 6 Pb at 3.07 Å, and lies 0.5 Å off the site, and one Pb atom has moved 0.8 Å towards the defect's site.", "At a charge of +1 it can rearrange, but the best such structure that was found misses being stable by 0.34 eV where it comes nearest: it has 1 Se at 1.87 Å and 2 Pb at 2.33 to 2.45 Å, where Se had 6 Pb at 3.07 Å, and lies 3.3 Å off the site.", "The defect's own relaxation in HSE06 gained 0.04 eV at +3, 0.04 eV at +2, 0.04 eV at +1, 0.03 eV at 0 and 0.02 eV at −1.", "These further numbers aren't settled. Another state at a charge of 0 isn't counted, since some of the charge is in a band. If it is counted, then by HSE06's own states, at +3, +2, +1, 0 and −1, (0/−1) lies 0.12 eV inside the valence band. The energy of so spread a hole depends on the cell. At its one k-point, the perfect crystal's highest filled level lies 0.34 eV below the valence-band top, and the hole gains up to 0.08 eV by exchange with itself.", "The remaining notes are on the crystal's structure and ground state.", "An estimate puts this formula's other structure higher. It rests on a stored DFT result in our DFT code's r²SCAN+rVV10."]}, "run_times": {"this_property": ["Our DFT code, r²SCAN single point, 2 runs (2 atoms): 3 s (6×6×6 k-mesh) and 5 s (9×9×9 k-mesh) on 4 vCPUs.", "Our DFT code, r²SCAN single point with band energies, 3 runs (2 atoms, 7×7×7 k-mesh): from 3 s (bands at 3 k-points) to 5 s (bands at 4 k-points) on 4 vCPUs, summing to 13 s.", "Our DFT code, HSE06 single point (2 atoms, 6×6×6 k-mesh): 5 s on 16 vCPUs (AMD EPYC).", "Our DFT code, r²SCAN DFPT Γ-point phonons, permittivity and Born charges with their ground state (2 atoms, 9×9×9 k-mesh, 9×9×9 k-mesh for the density and further k-points of its own for the field's response): 30 s on 4 vCPUs (Intel Xeon).", "Our DFT code, r²SCAN DFPT Γ-point phonons with their ground state (2 atoms, 14×14×14 k-mesh): 6 s on 16 vCPUs (AMD EPYC).", "pydefect, finite-size charge corrections, 25 runs: 2 to 3 s each on 4 vCPUs, summing to 53 s.", "Its runs, timed or not, include those on the perfect crystal, and the semilocal search for the defect's structures."]}}